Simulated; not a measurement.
{"formula": "VMnGa2", "space_group": "P4/mmm", "property": "plasma frequency and Fermi velocity", "method": {"name": "r²SCAN", "program": "The DFT code and BoltzTraP2 26.3.1", "known_error": "In our tests on 28 metals, its plasma frequencies missed the measured ones by 13% in the median and were mostly too high, most of all in the magnets Fe and FeSn, at 1.7 and 2.6 times the measured."}, "notes": ["BoltzTraP2 interpolated the bands from 322 irreducible k-points. The sums over the Fermi surface are at 300 K, without spin–orbit coupling. The plasma frequency is Drude's, unscreened. All electrons are taken to have one mean free path λ, which isn't calculated. Correlations that make electrons heavier are left out.", "These are the figures of the magnetic order that is given, and can change much with that order.", "The remaining notes are on the crystal's structure and ground state.", "r²SCAN can give a metal moments that are too large, or that the real one lacks, and can choose the wrong order."], "structure": {"cell": {"a": 3.817, "c": 3.885}, "sites": [["V", "1a", 0, 0, 0], ["Mn", "1c", 0.5, 0.5, 0], ["Ga", "2e", 0, 0.5, 0.5]], "relaxed_in": "r²SCAN", "starting_structure": "a calculated one from the Alexandria database"}, "values": {"plasma_frequency_eV": 4.35, "rms_fermi_velocity_1e5_m_per_s": 4.55, "resistivity_times_mean_free_path_1e-16_ohm_m2": 12.7, "spin_polarisation_of_current_percent": 22}, "ground_state": {"method": "r²SCAN", "program": "dft", "energy_above_hull_meV_per_atom": 55, "magnetic_order": "ferrimagnetic"}, "notes_on_the_results": {"notes": ["The resistivity times λ is 12.9 × 10⁻¹⁶ Ω m² in the ab plane and 12.3 along c, with a harmonic mean of 12.7.", "The mean plasma frequency is 3.40 eV for the majority spin and 2.72 eV for the minority spin, which add in squares. In these sums the two spins have 0.29 and 0.20 states per eV and atom, with root-mean-square velocities of 4.62 and 4.44 × 10⁵ m/s. With one relaxation time, the current's spin polarisation is 22%, in favour of the majority spin."]}, "run_times": {"this_property": ["r²SCAN single point with band energies (4 atoms, 3,456 k-points, bands at 135 k-points, spin-polarised): 38 s on 4 vCPUs (Intel Xeon).", "r²SCAN single point with band energies, 2 runs (4 atoms, 3,456 k-points, spin-polarised): 14 s (bands at 322 k-points) and 15 s (bands at 320 k-points) on 16 vCPUs (Intel Xeon).", "BoltzTraP2, band interpolation and Boltzmann transport, 2 runs (4 atoms): 6 s (7 bands, 135 irreducible k-points) and 7 s (8 bands, 322 irreducible k-points) on 4 vCPUs (AMD EPYC).", "Together these used 11 vCPU-minutes."]}}